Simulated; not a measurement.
{"formula": "Y4P3S", "space_group": "I4/mmm", "property": "orbital make-up of the electronic states", "method": {"name": "r²SCAN, with Löwdin's projections of the states", "program": "our DFT code", "known_error": "In our tests on 61 crystals, our DFT code and VASP agreed within 0.05 eV on a centre and 1 point on a share nine times in ten, but another choice of orbitals often changes a share by 10 to 60% of itself, and typically moves a centre by 0.1 eV, or by 0.3 for an early metal's d and 0.7 for a metal's p."}, "notes": ["Our DFT code projects the states on free atoms' orbitals, made orthogonal by Löwdin's method, and our own script averages over energy, so counts and shares are approximate.", "A shell's centre is the mean energy of the middle 80% of its filled states, over all its element's atoms, and its marks are the means around their 10% and 90% points. Its count includes its share of the bonds, so a formally empty shell has one too.", "Energies are from the Fermi level, and states are counted down to −17 eV. A shell may have gaps between its marks, so its centre is a mean and needn't be a level. Weight in a distant band can pull a mark far out, and the centre too.", "Densities of states are of both spins, and are converged to about 5%, except beside narrow peaks and in dips. Those at the Fermi level are averaged over about 0.1 eV, so beside a steep edge they take in its tail.", "The rest of the states lies in shells that aren't named, such as most elements' outer s, or in no orbital, as between the atoms. Most metals' empty p shells aren't projected on, so their neighbours' counts and shares take in part of that weight.", "The d shell of Y is wide enough to take in part of the neighbours' states, so its weight in the filled states and at the Fermi level can be too high."], "values": {"filled_shells": {"Y 4d": {"electrons_per_atom": 2.0, "centre_eV": null, "lower_mark_eV": null, "upper_mark_eV": -1.3}, "P 3p": {"electrons_per_atom": 4.0, "centre_eV": -3.05, "lower_mark_eV": -4.3, "upper_mark_eV": -2.1}, "S 3p": {"electrons_per_atom": 4.7, "centre_eV": -4.96, "lower_mark_eV": -5.6, "upper_mark_eV": -3.5}}, "states_at_the_fermi_level_per_eV_per_atom": 0.2, "mean_states_per_eV_per_atom_in_ranges_from_the_fermi_level": {"−1.5 to 0 eV": 0.098, "−0.3 to 0 eV": 0.17, "0 to 0.3 eV": 0.23, "0 to 1.5 eV": 0.36}, "shares_at_the_fermi_level_percent": {"Y 4d": 79, "P 3p": 13, "S 3p": 3, "the rest": 5}, "states_at_the_fermi_level_per_eV_per_atom_of_its_element": {"Y 4d": 0.32, "P 3p": 0.068, "S 3p": 0.04}}, "structure": {"cell": {"a": 5.642, "c": 11.279}, "sites": [["Y", "4c", 0, 0.5, 0], ["Y", "4e", 0, 0, 0.2468], ["P", "2a", 0, 0, 0], ["P", "4d", 0, 0.5, 0.25], ["S", "2b", 0, 0, 0.5]], "relaxed_in": "r²SCAN", "starting_structure": "a calculated one from the Alexandria database"}, "ground_state": {"method": "r²SCAN", "program": "our DFT code", "energy_above_hull_meV_per_atom": 0, "magnetic_order": "none"}, "notes_on_the_results": {"notes": ["Part of Y 4d lies far down, among the s bands, which pull its lower mark down to −9.6 eV, and can pull its centre too, which comes out at −3.81 eV, so neither is given as a value.", "Within 1.5 eV of the Fermi level the density of states, per eV and atom and averaged over about 0.1 eV, is highest (0.56) at the upper end of that range. Within 1.5 eV of the Fermi level it is lowest (0.030) at −1.10 eV."]}, "run_times": {"this_property": ["Our DFT code, r²SCAN single point with density of states (8 atoms, 7×7×7 k-mesh, 13×13×13 k-mesh for the density of states): 18 s on 16 vCPUs (AMD EPYC)."]}}